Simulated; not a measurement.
{"material": "amorphous Zr₈₁Ta₁₉ oxide", "nominal_atomic_percent": {"O": 67.69, "Ta": 6.14, "Zr": 26.17}, "how_its_cells_were_made": "The learned potential PET-MAD-S 1.6 cooled 6 melts of about 99 atoms (starting temperature 3600 to 4000 K) at 80 to 270 K/ps, with its pressure corrected to DFT's, to 45% of their starting temperature, and then to 300 K in a few ps. VASP, in r²SCAN+rVV10 without spin, then relaxed each glass's atoms and volume at 0 K. Springs kept the hot anions from pairing. So fast a quench leaves more disorder than a real glass has, and the composition may really crystallise or unmix.", "cell": "Number 4 of 6. One cell's values scatter about the glass's.", "atoms_in_the_cell": {"O": 67, "Ta": 6, "Zr": 26}, "structure": {"method": "A learned potential's quench, last relaxed in r²SCAN+rVV10 by our DFT code.", "cubic_cell_side_angstrom": 10.752, "positions_angstrom": {"O": [[5.42, 1.14, 1.73], [7.32, 4.97, 8.06], [0.53, 2.92, 9.2], [8.08, 9.1, 6.65], [7.13, 5.67, 4.89], [10.24, 9.42, 0.78], [9.9, 4.34, 5.04], [5.37, 1.19, 7.82], [3.89, 5.89, 2.17], [8.54, 0.82, 7.12], [4.81, 9.46, 7.92], [10.25, 6.79, 9.61], [3.78, 3.67, 7.35], [2.8, 2.03, 9.02], [9.98, 7.45, 4.94], [4.67, 8.24, 10.62], [2.49, 0.06, 6.92], [1.42, 6.82, 0.39], [1.2, 5.21, 3.95], [2.19, 5.35, 6.58], [10.35, 1.66, 4.48], [4.71, 0.25, 10.16], [4.57, 8.11, 4.89], [6.08, 10.48, 5.81], [0.32, 1.4, 0.49], [2.2, 9.99, 9.29], [8.02, 1.22, 1.27], [6.58, 3.37, 1.25], [10.49, 0.03, 8.8], [9.88, 5.61, 1.93], [5.28, 3.06, 3.55], [5.19, 6.47, 7.33], [6.83, 8.33, 9.07], [5.43, 8.31, 2.36], [1.7, 10.24, 3.84], [7.01, 8.13, 4.22], [8.16, 6.22, 10.61], [6.77, 9.74, 0.71], [6.08, 3.56, 6.44], [5.32, 5.93, 9.94], [9.12, 5.96, 6.82], [6.49, 5.83, 1.85], [4.33, 10.52, 3.32], [9.15, 3.32, 7.61], [7.31, 0.04, 3.53], [3.1, 7.44, 8.23], [1.09, 4.12, 1.5], [3.51, 1.79, 4.95], [2.59, 9.19, 1.26], [8.32, 8.01, 1.72], [3.58, 3.31, 1.29], [1.72, 2.35, 3.38], [0.71, 7.69, 2.64], [7.81, 2.27, 4.89], [1.71, 7.67, 5.28], [8.81, 3.3, 2.67], [2.73, 0.95, 1.11], [0.39, 5.11, 7.97], [9.66, 9.8, 3.64], [8.84, 3.6, 10.23], [1.25, 2.61, 6.52], [4.28, 5.5, 4.84], [7.65, 0.81, 9.4], [2.48, 4.72, 9.58], [0.11, 10.26, 5.97], [0.64, 8.04, 7.75], [5.41, 3.27, 9.87]], "Ta": [[5.69, 9.6, 4.27], [0.92, 9.84, 7.72], [3.8, 0.5, 8.44], [5.0, 7.79, 8.81], [0.55, 8.81, 4.11], [1.86, 3.67, 7.92]], "Zr": [[1.87, 5.9, 2.16], [7.08, 2.11, 2.96], [10.04, 7.28, 0.82], [6.68, 7.68, 0.55], [0.01, 3.53, 3.35], [4.45, 3.52, 5.39], [9.45, 1.85, 8.91], [1.52, 1.11, 5.12], [8.17, 7.39, 5.7], [6.93, 10.35, 7.8], [9.14, 5.18, 8.85], [5.62, 6.57, 3.62], [1.8, 2.72, 0.18], [3.67, 1.79, 2.79], [4.97, 4.64, 0.81], [8.28, 4.6, 1.18], [3.43, 6.91, 6.15], [1.28, 10.35, 0.36], [8.05, 4.07, 6.05], [6.31, 1.57, 10.71], [0.3, 5.86, 5.81], [8.5, 10.08, 1.8], [8.89, 0.47, 5.19], [5.43, 4.51, 8.29], [4.42, 9.86, 1.23], [1.49, 6.53, 9.15]]}}, "density": {"method": "The volume that VASP's r²SCAN+rVV10 gave after the learned potential's quench.", "known_error": "It was 4% from the measured density (root mean square) in 45 oxide glasses and dense films.", "g_per_cm3": 6.05}, "thermal_conductivity": {"method": "Calculated by the harmonic theory of Allen and Feldman, in r²SCAN+rVV10 without spin, by our plane-wave PAW DFT code. That relaxed the cell's atoms again at its volume, to 0.003 eV/Å, and found its force constants by perturbation theory, at 500 eV and Γ. They were interpolated to 4×4×4 wavevectors, with the long-ranged forces of the Born charges. A mode's diffusivity sums its couplings to the others by the heat flux, and we gave that sum's delta function a Gaussian's standard deviation of 1.2 meV, which is four spacings of the lower half of the modes. The modes have Bose–Einstein statistics, and the structure is frozen at every temperature. Anharmonicity, the long free paths of sound waves, any electrons' heat and a film's interfaces are left out.", "known_error": "It usually reads low, and it failed its check on films. For about 55 bulk oxide glasses at room temperature, it gave a median 0.8 of the measured value, and 0.65 to 1.1 for eight in ten. About a quarter of those were measured as diffusivities, which we multiplied by our own heat capacities. For 19 oxide and nitride films the median was 0.8 too, but that range was 0.5 to 1.6, and it predicted the changes between one laboratory's films no better than assuming none. In–Zn and In–Ga–Zn oxides read 0.45 to 0.75, and no oxide of Hf or Zr could be checked. Other temperatures are nearly unchecked, and the cold values can be much lower still, as Si₃N₄'s was at 100 K.", "cautions": ["Some of these results are doubtful; see the notes after them."], "at_300_k_w_per_m_k": 0.996, "along_x_y_and_z_at_300_k_w_per_m_k": [0.999, 0.971, 1.02], "by_temperature_w_per_m_k": {"100 K": 0.475, "150 K": 0.677, "200 K": 0.822, "250 K": 0.924, "300 K": 0.996, "400 K": 1.09, "500 K": 1.14, "600 K": 1.17}, "notes_on_the_results": {"cautions": ["In this cell, some interpolated modes away from Γ are imaginary, and are left out."]}}, "dielectric_response": {"method": "Perturbation theory in r²SCAN+rVV10 by our DFT code, on a shifted 2×2×2 mesh, with the ions' part from the harmonic modes at Γ. One soft mode can dominate that part in a cell.", "known_error": "These weren't themselves checked against measurements. In 356 oxide cells both constants were a median 2% above those of a method in VASP, whose static constant erred by about 25% against measured oxides. That one was 1.6 to 1.8 times too high for five of nine films with much La or Zr, and only 0.4 to 0.6 of the four highest measured constants, those of Nb₂O₅, SrTa₂O₆, LaLuO₃ and a bismuth borate.", "electronic_dielectric_constant": 4.68, "static_dielectric_constant": 22.8, "mean_born_charges_e": {"O": -2.55, "Ta": 5.89, "Zr": 5.22}}, "notes_on_the_results": {"remarks": ["2 of the 6 melts showed Bragg peaks at first, and ended amorphous only when cooled again, faster."]}, "run_times": ["r²SCAN+rVV10 relaxation, perturbation theory with a field and Allen–Feldman sums in our DFT code (99 atoms): 547 s on 16 vCPUs (AMD EPYC)."]}